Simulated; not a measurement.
{"formula": "Pb6PoSe5", "space_group": "C2/m", "property": "electric field gradients and quadrupole couplings", "method": {"name": "r²SCAN+rVV10", "program": "dft", "known_error": "In our tests on 74 crystals, 83 quadrupole couplings of various elements lay typically 10% from the measured ones, and within 25% four times in five, though small ones can be far off."}, "notes": ["The gradients are for atoms at rest. Vzz is the tensor's principal value of largest size. A site's number counts its element's sites in the structure's order.", "Spin–orbit coupling is left out, which can move the gradients at and beside Pb and Po. In our tests it moved some heavy elements' by next to nothing, and Bi's in Bi₂Se₃ by over half.", "The remaining notes are on the crystal's structure and ground state.", "Nearly all the compounds of Po from which the hull is built are copies of like elements' compounds, so a missing competing phase is likelier than usual.", "Without spin–orbit coupling, the gap in r²SCAN+rVV10 of a compound of Pb, Bi or Po can be far wider than the real one, as it is in PbTe and Bi₂Te₃.", "With spin–orbit coupling a gap in r²SCAN+rVV10 is usually too narrow, so it needn't be nearer the real one than the gap without."], "structure": {"cell": {"a": 7.621, "b": 13.224, "c": 7.62, "beta": 109.55}, "sites": [["Pb", "4i", 0.2612, 0, 0.7416], ["Pb", "8j", 0.2402, 0.3261, 0.7438], ["Po", "2a", 0, 0, 0], ["Se", "2d", 0, 0.5, 0.5], ["Se", "4g", 0, 0.3314, 0], ["Se", "4h", 0, 0.1608, 0.5]], "relaxed_in": "r²SCAN+rVV10", "starting_structure": "a guess, made by putting other elements into another crystal's structure, with its cell estimated from like compounds, by learned potentials and a fit to DFT's volumes"}, "values": {"sites": {"Pb1": {"Vzz_1e21_V_per_m2": -13.7, "asymmetry": 0.04, "Vzz_axis": "along its bonds to Po and Se"}, "Pb2": {"Vzz_1e21_V_per_m2": -11.9, "asymmetry": 0.14, "Vzz_axis": "along its bonds to Po and Se"}, "Po": {"Vzz_1e21_V_per_m2": -4.12, "asymmetry": 0.58}, "Se1": {"Vzz_1e21_V_per_m2": -4.11, "asymmetry": 0.19}, "Se2": {"Vzz_1e21_V_per_m2": 2.42, "asymmetry": 0.33}, "Se3": {"Vzz_1e21_V_per_m2": -2.22, "asymmetry": 0.67}}}, "ground_state": {"method": "r²SCAN+rVV10", "program": "dft", "energy_above_hull_meV_per_atom": 19, "magnetic_order": "none"}, "notes_on_the_results": {"notes": ["By Löwdin's projections, Pb1's p orbital along the axis of Vzz holds 0.60 electrons, and the two across it 0.53 each on average; Pb2's p orbital along the axis of Vzz holds 0.59 electrons, and the two across it 0.53 each on average. These counts move charge from anions to cations, so they compare only between sites with like neighbours, and to about 0.03 electron. In our tests an imbalance of under 0.2 electron followed the gradient poorly.", "We haven't compared a gradient at Pb1, Pb2 and Po with measurement, so the known error doesn't cover it."]}, "run_times": {"this_property": ["r²SCAN+rVV10 single point with electric field gradients (12 atoms, 5×5×5 k-mesh): 11 s on 16 vCPUs (Intel Xeon).", "r²SCAN+rVV10 single point (12 atoms, 5×5×5 k-mesh): 19 s on 16 vCPUs (Intel Xeon).", "Together these used 8.0 vCPU-minutes."]}}